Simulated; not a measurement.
{"formula": "Ni2Pd3Cu4", "space_group": "C2/m", "property": "orbital make-up of the electronic states", "method": {"name": "r²SCAN, with Löwdin's projections of the states", "program": "our DFT code", "known_error": "In our tests on 61 crystals, our DFT code and VASP agreed within 0.05 eV on a centre and 1 point on a share nine times in ten, but another choice of orbitals often changes a share by 10 to 60% of itself, and typically moves a centre by 0.1 eV, or by 0.3 for an early metal's d and 0.7 for a metal's p."}, "notes": ["Our DFT code projects the states on free atoms' orbitals, made orthogonal by Löwdin's method, and our own script averages over energy, so counts and shares are approximate.", "A shell's centre is the mean energy of the middle 80% of its filled states, over all its element's atoms, and its marks are the means around their 10% and 90% points. Its count includes its share of the bonds, so a formally empty shell has one too.", "Energies are from the Fermi level, and states are counted down to −12 eV. A shell may have gaps between its marks, so its centre is a mean and needn't be a level. Weight in a distant band can pull a mark far out, and the centre too.", "Densities of states are of both spins, and are converged to about 5%, except beside narrow peaks and in dips. Those at the Fermi level are averaged over about 0.1 eV, so beside a steep edge they take in its tail.", "The rest of the states lies in shells that aren't named, such as most elements' outer s, or in no orbital, as between the atoms. Most metals' empty p shells aren't projected on, so their neighbours' counts and shares take in part of that weight.", "The remaining notes are on the crystal's structure and ground state.", "r²SCAN can give a metal moments that are too large, or that the real one lacks, and can choose the wrong order."], "values": {"filled_shells": {"Ni 3d": {"electrons_per_atom": 8.8, "centre_eV": -1.64, "lower_mark_eV": -3.8, "upper_mark_eV": -0.4}, "Pd 4d": {"electrons_per_atom": 9.4, "centre_eV": -3.07, "lower_mark_eV": -5.0, "upper_mark_eV": -0.9}, "Cu 3d": {"electrons_per_atom": 9.8, "centre_eV": -2.53, "lower_mark_eV": -4.2, "upper_mark_eV": -1.1}}, "states_at_the_fermi_level_per_eV_per_atom": 0.59, "mean_states_per_eV_per_atom_in_ranges_from_the_fermi_level": {"−1.5 to 0 eV": 1.72, "−0.3 to 0 eV": 0.7, "0 to 0.3 eV": 0.53, "0 to 1.5 eV": 0.38}, "shares_at_the_fermi_level_percent": {"Ni 3d": 43, "Pd 4d": 22, "Cu 3d": 14, "the rest": 21}, "states_at_the_fermi_level_per_eV_per_atom_of_its_element": {"Ni 3d": 1.14, "Pd 4d": 0.39, "Cu 3d": 0.18}}, "structure": {"cell": {"a": 8.3, "b": 3.679, "c": 7.831, "beta": 109.27}, "sites": [["Ni", "4i", 0.3336, 0, 0.7799], ["Pd", "2a", 0, 0, 0], ["Pd", "4i", 0.331, 0, 0.4358], ["Cu", "4i", 0.004, 0, 0.6735], ["Cu", "4i", 0.3324, 0, 0.1067]], "relaxed_in": "r²SCAN", "starting_structure": "a calculated one from the Alexandria database"}, "ground_state": {"method": "r²SCAN", "program": "our DFT code", "energy_above_hull_meV_per_atom": 80, "magnetic_order": "antiferromagnetic"}, "notes_on_the_results": {"notes": ["Within 1.5 eV of the Fermi level the density of states, per eV and atom and averaged over about 0.1 eV, is highest (2.38) at −1.00 eV. Within 1.5 eV of the Fermi level it is lowest (0.29) at the upper end of that range."]}, "run_times": {"this_property": ["Our DFT code, r²SCAN single point with density of states (18 atoms, 250 k-points, 1,458-point k-mesh for the density of states, spin-polarised): 7.2 min on 16 vCPUs (Intel Xeon)."]}}